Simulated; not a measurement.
{"formula": "Sc3MgRu4", "space_group": "R-3m", "property": "Bader charges", "method": {"name": "r²SCAN, with Bader's analysis of the density", "program": "our DFT code", "known_error": "In our tests on over 100 crystals, our DFT code's and VASP's mean charges of an element differed by 0.01 e in the median, and by about 0.3 e at most, in perchlorates, where our DFT code's match a calculation with all the electrons."}, "notes": ["Sites are numbered by element in the order of the structure's list, and are given only where an element's atoms differ by 0.05 e or more.", "A Bader charge is not an oxidation state: in a salt it's usually smaller, and in an alloy it also counts how the atoms share the space.", "Our own script averages the atoms' charges, and gives any maximum of the density on a bond between two like atoms of a non-metal or metalloid to those atoms.", "Electrons between the atoms, as in an electride, count as an atom's unless the density has a maximum there."], "values": {"mean_charges_e": {"Sc": 1.47, "Mg": 1.57, "Ru": -1.5}, "charges_of_unlike_sites_e": {"Ru1": -1.55, "Ru2": -1.44}, "mean_basin_volumes_Å3": {"Sc": 9.9, "Mg": 5.2, "Ru": 23.2}}, "structure": {"cell": {"a": 4.49, "c": 21.923}, "sites": [["Sc", "3a", 0, 0, 0], ["Sc", "6c", 0, 0, 0.2479], ["Mg", "3b", 0, 0, 0.5], ["Ru", "6c", 0, 0, 0.125], ["Ru", "6c", 0, 0, 0.375]], "relaxed_in": "r²SCAN", "starting_structure": "a calculated one from the Alexandria database"}, "ground_state": {"method": "r²SCAN", "program": "our DFT code", "energy_above_hull_meV_per_atom": 88, "magnetic_order": "none"}, "run_times": {"this_property": ["Our DFT code, r²SCAN single point with Bader charges (8 atoms, 864 k-points): 41 s on 4 vCPUs (Intel Xeon)."]}}